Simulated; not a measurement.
{"formula": "K2CaPaS4", "space_group": "P2/m", "property": "refractive index and optical absorption", "method": {"name": "r²SCAN+rVV10 by independent particles, moved to HSE06's gap, without excitons, local fields, phonons or spin–orbit coupling", "program": "dft", "known_error": "We have no test on magnets, and in our tests on 54 other crystals with direct gaps over 1.2 eV, it missed the refractive index measured below the gap by 3% on average."}, "notes": ["Spin–orbit coupling, which is left out, splits a partly filled f shell, and may change the gap and this spectrum markedly.", "The onsets share the error of HSE06's gap. We have no test on such magnets, and in our tests on four magnetic dioxides of actinides HSE06 missed the measured gap by 0.3 eV on average.", "The remaining notes are on the crystal's structure and ground state.", "Few compounds of Pa have been made, so a missing competing phase is likelier than usual.", "A partly filled 5f shell has several states in r²SCAN, and a calculation can end in one that is up to 0.1 eV per atom above the lowest, with another gap and another ranking of the magnetic orders.", "r²SCAN puts the filled 5f levels of protactinium too high and the empty ones too low, so the real gap may be much wider than r²SCAN's.", "With spin–orbit coupling a gap in r²SCAN+rVV10 is usually too narrow, so it needn't be nearer the real one than the gap without.", "r²SCAN+rVV10 can choose the wrong magnetic order, or give one to a crystal that really has none."], "caution": "Some of these results are doubtful; see the notes after them.", "structure": {"cell": {"a": 7.083, "b": 4.141, "c": 7.622, "beta": 108.1}, "sites": [["K", "1a", 0, 0, 0], ["K", "1e", 0.5, 0.5, 0], ["Ca", "1f", 0, 0.5, 0.5], ["Pa", "1g", 0.5, 0, 0.5], ["S", "2m", 0.2485, 0, 0.7051], ["S", "2n", 0.2735, 0.5, 0.2932]], "relaxed_in": "r²SCAN+rVV10", "starting_structure": "a calculated one from the Alexandria database"}, "values": {"refractive_index_at_long_wavelengths": 2.07, "electronic_permittivity": 4.27, "refractive_index_at_589_nm": 2.17, "refractive_index_at_589_nm_by_polarisation": {"at 34° from c": 2.08, "along b": 2.19, "at 16° from a": 2.25}, "birefringence_at_long_wavelengths": 0.111, "birefringence_at_589_nm": 0.166, "abbe_number": null, "onset_of_direct_absorption_at_1_per_μm_eV": 2.33, "onset_above_band_gap_eV": 0.28, "onset_of_direct_absorption_at_10_per_μm_eV": 4.82, "direct_absorption_at_589_nm_per_μm": 0.36, "efficiency_of_an_ideal_solar_cell_0.5_μm_thick_by_direct_absorption_percent": 13.0}, "ground_state": {"method": "r²SCAN+rVV10", "program": "dft", "energy_above_hull_meV_per_atom": 4, "magnetic_order": "antiferromagnetic"}, "notes_on_the_results": {"notes": ["Every transition is moved up by 1.31 eV, which makes the least direct gap 2.06 eV, as in HSE06. That is also its band gap, to within 0.02 eV.", "The transition across r²SCAN+rVV10's least direct gap is forbidden or nearly so: its Kane energy 2|p|²/m is under 0.01 eV. The first transition at that point whose mean Kane energy is 1 eV or more lies 2.84 eV higher.", "Some polarisation reaches 1 per μm at 2.11 eV, but from 2.15 to 2.30 eV none does, and only at 2.52 eV do they all. The first polarisation lies at 30° from a and the last along b, 90° apart. In between, the strongest absorption falls back to 0.33 per μm, at 2.26 eV.", "Up to 9 eV, the mean ε₂, smoothed by 0.1 eV, has peaks of 0.38 at 2.5 eV and 5.5 at 5.4 eV.", "Light of 589 nm lies above the direct gap, so the index there is the real part of a complex one, which we haven't tested and which can change fast with the wavelength. The mean index rises by 0.0089 from 656 to 486 nm, for an Abbe number of 132.1, which doesn't count, since the crystal absorbs at or near those wavelengths.", "Sunlight (AM1.5G) offers 13.5 mA/cm² above the band gap of 2.05 eV, of which a film 500 nm thick on a mirror, with no reflection at its front, absorbs 8.1. With only the radiative loss of a perfect absorber with that gap, a film's efficiency would be 13.0%. That is as uncertain as the absorption near the edge.", "The shift exceeds the gap that it corrects, so the strength of the absorption near the edge is uncertain. Where that absorption is strong, the index is uncertain too, even at long wavelengths. In a magnet one shift for all transitions is crude, and those within an ion's own shell, which colour many such crystals, are missing. With Pa, spin–orbit coupling could lower the edge by anything from almost nothing to about 1.2 eV, and no value from this spectrum is corrected for that. If p, d or f levels of Pa form a band edge, spin–orbit coupling mixes them, which can brighten a weak or forbidden transition, though not one that parity forbids, and can shrink the spread between polarisations. r²SCAN+rVV10 misplaces the f levels of Pa, so the transitions from or to them are unreliable.", "A weaker band lies below the main absorption, and the onset at 1 per μm may be either's.", "The remaining notes are on the crystal's structure and ground state.", "The ground state's moments on protactinium are the spins alone, without the orbital moments that spin–orbit coupling brings. The real moments on protactinium, and their order, may be quite different, or they may vanish."]}, "run_times": {"this_property": ["HSE06 single point with band energies, 2 runs (16 atoms, 20 k-points, bands at 8 k-points, spin-polarised): 8.7 to 12 min each on 16 vCPUs (Intel Xeon).", "PBEsol+U single point, 3 runs (16 atoms, 6 k-points, spin-polarised): 12 to 70 s each on 4 vCPUs (Intel Xeon), summing to 2.0 min.", "PBEsol+U search for the lowest filling of the orbitals (16 atoms, 6 k-points, spin-polarised, light settings): 3.1 min on 4 vCPUs (Intel Xeon).", "r²SCAN+rVV10 single point with independent-particle optics, 2 runs (16 atoms, 120 k-points, spin-polarised): 66 s (1 k-point for the optics, 59 empty bands) and 24 min (111 empty bands, k·p interpolation between the k-points) on 16 vCPUs (Intel Xeon).", "Together these used 13 vCPU-hours."]}}